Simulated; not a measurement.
{"formula": "SrTe2F11", "space_group": "Ibam", "property": "effective masses", "method": {"name": "r²SCAN without spin–orbit coupling or phonons, as the bare bands' conductivity masses, averaged over each edge's carriers at 300 K", "program": "The DFT code and BoltzTraP2 26.3.1"}, "notes": ["A carrier's mass is the harmonic mean over directions.", "The distance to the next band is the least at one k-point, among the states within 0.1 eV of the edge.", "The moments are held in their order, which a real crystal may have lost at 300 K. Another order, even of nearly the same energy, can halve or double a heavy mass.", "Values are capped at 50 mₑ. A heavier mass is only rough, and the interpolation's noise can make it far too light.", "The remaining notes are on the crystal's structure and ground state.", "r²SCAN can choose the wrong magnetic order, or give one to a crystal that really has none."], "caution": "Some of these results are doubtful; see the notes after them.", "values": {"electron_mass_mₑ": 19, "electron_masses_by_direction_mₑ": {"along b": 9.8, "along a": 19, "along c": "over 50"}, "electron_density_of_states_mass_mₑ": 18, "effective_density_of_conduction_states_at_300_K_per_cm3": 1.8e+21, "distance_to_the_next_conduction_band_of_its_spin_eV": 0.0, "hole_mass_mₑ": 5.3, "hole_masses_by_direction_mₑ": {"along b": 3.1, "along a": 4.2, "along c": "over 50"}, "hole_density_of_states_mass_mₑ": 5.2, "effective_density_of_valence_states_at_300_K_per_cm3": 2.9e+20, "distance_to_the_next_valence_band_of_its_spin_eV": 0.02}, "structure": {"cell": {"a": 8.895, "b": 10.086, "c": 10.804}, "sites": [["Sr", "4a", 0, 0, 0.25], ["Te", "8j", 0.1592, 0.3229, 0], ["F", "4d", 0.5, 0, 0], ["F", "8j", 0.1704, 0.7137, 0], ["F", "16k", 0.0944, 0.1955, 0.1319], ["F", "16k", 0.2239, 0.0789, 0.3749]], "relaxed_in": "r²SCAN", "starting_structure": "a calculated one from the Alexandria database"}, "ground_state": {"method": "r²SCAN", "program": "dft", "energy_above_hull_meV_per_atom": 92, "magnetic_order": "antiferromagnetic"}, "notes_on_the_results": {"notes": ["Electrons: 9.82 mₑ along b, 19.4 along a and 610 along c, with a harmonic mean of 19.4. Their density-of-states mass, with all bands and valleys, is 17.6 mₑ. Two bands of one spin meet at the edge, to within 5 meV.", "Holes: 3.10 mₑ along b, 4.17 along a and over 2500 along c, with a harmonic mean of 5.33. Their density-of-states mass, with all bands and valleys, is 5.17 mₑ. At the edge's own wavevector, the next band of its spin lies 0.15 eV lower. Among the states within 0.1 eV of the edge, that vertical distance falls to about 0.02 eV.", "The gap of these bands, 0.61 eV, is well under HSE06's, 1.36, so their edges may be other states than the real ones, or have other shapes.", "The magnetic cell is twice as large as the crystal's primitive cell. That folds the bands, so the next band can be the same one, brought from another wavevector.", "The remaining notes are on the crystal's structure and ground state.", "Where a spin is spread over several atoms, as here, the gap in r²SCAN was typically about half of HSE06's in our tests.", "By the formula's charges, its Te has a partly filled s shell, so in the real crystal those ions may split into two valences, and have no moments. In our tests the lowest forms of BaBiO₃, SrBiO₃ and BiO₂ had two Bi sites and no moments."], "on_the_method": {"known_error": "We have no test on magnets or on bands as narrow as its electrons' and holes', whose masses depend strongly on the functional, and whose real carriers often hop as small polarons."}}, "run_times": {"this_property": ["r²SCAN single point with band energies, 8 runs (56 atoms, 48 k-points, spin-polarised): from 28 s (bands at 2 k-points) to 5.0 min (bands at 160 k-points) on 16 vCPUs (AMD EPYC), summing to 25 min.", "BoltzTraP2, band interpolation and Boltzmann transport (56 atoms, 8 bands, 183 irreducible k-points): 2 s on 4 vCPUs (AMD EPYC).", "Together these used 6.7 vCPU-hours."]}}